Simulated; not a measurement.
{"formula": "ZnSnN2", "space_group": "I-42d", "property": "point defect", "of": {"defect": "Gd on Zn's site"}, "method": {"name": "HSE06 supercell at one k-point, with the atoms held where r²SCAN left them after a search in PBEsol, and corrected for its size, with the 4f electrons of Gd held in the core, as many as Gd³⁺ has", "program": "VASP 6.6.1, with our DFT code for the band gap and the permittivities, and pydefect 0.10.1 for the correction", "known_error": "This sort of defect wasn't checked systematically, but donors' levels deeper than 0.1 eV were 0.3 eV from measured ones on average, and anion vacancies' 0.5 eV; any level at which the 4f shell of Gd gains or loses an electron is missing, and so is any charge that needs one."}, "notes": ["Only the nearest neighbours are listed, so longer bonds may be left out.", "A shallow level's depth isn't the hybrid's own, since the model takes its mass and permittivity from the study in r²SCAN."], "caution": "Some of these results are doubtful; see the notes after them.", "structure": {"cell": {"a": 4.745, "c": 9.575}, "sites": [["Zn", "4a", 0, 0, 0], ["Sn", "4b", 0, 0, 0.5], ["N", "8d", 0.2468, 0.25, 0.125]], "relaxed_in": "r²SCAN", "starting_structure": "a calculated one from the Open Quantum Materials Database"}, "values": {"host_band_gap_eV": 1.17, "stable_charges": [1, 0], "transition_levels": [{"charges": "+1/0", "above_valence_band_eV": 1.17, "below_conduction_band_eV": 0.0, "kind": "shallow donor"}]}, "ground_state": {"method": "r²SCAN", "program": "our DFT code", "energy_above_hull_meV_per_atom": 8, "magnetic_order": "none"}, "notes_on_the_results": {"notes": ["Charges from +1 to −1 were calculated, in a supercell of 64 atoms whose images lie 9.5 Å apart. There, at one mean-value k-point, away from Γ, VASP relaxed seven defect structures with PBEsol, and then, with r²SCAN, the best at each charge that the defect held. A relaxation stops, often at its first step in the second functional, once it is predicted to gain under 4 meV more in the first or 8 meV in the second, and that gain is counted. One that runs out of steps may have up to 50 meV left. The size correction (after Kumagai and Oba) uses a static permittivity of 12.5 to 12.8 by axis, from our DFT code's perturbation theory with r²SCAN. That functional gives this crystal a direct gap of only 0.39 eV, so the permittivity is a rough one, from a coarse k-mesh that avoids the points of high symmetry.", "VASP then ran HSE06 on two of the defect's structures and on the perfect cell, with the atoms held. Those are the states that were stable in r²SCAN or might become so, and the hybrid hasn't tested any other charge. The valence-band top is the perfect cell's highest level, moved by r²SCAN's step from its k-point to the true top, and the gap of 1.2 eV is HSE06's by our DFT code. These values leave out spin–orbit coupling, which hardly changes the ground state's gap.", "As the Fermi level rises through the gap, the defect's charge goes from +1 to 0. (+1/0) is shallow: no deeper state of its electron was found, and a hydrogen-like model with a calculated band mass of 0.087 free-electron masses binds it by under 0.01 eV. No negative state was found to be stable in the gap.", "Counting from the valence-band top, the study from r²SCAN's energies, in the same gap, has (+1/0) shallow, under 0.01 eV from the conduction-band bottom by a hydrogen-like model.", "At a charge of +1, it has 4 N at 2.24 Å, where Zn had 4 N at 2.05 Å.", "In HSE06 some of the charge is in a band at a charge of 0, so that state is left out.", "The 4f electrons of Gd are held in the core, so any band edge, level or trapping that they would bring is left out. At a charge of −1 the extra electrons spread widely from each of the search's usual starting structures that settled in PBEsol, whose conduction band lies too low. So two distorted starting structures were relaxed again at a k-point where that band lies 0.93 eV higher. None gave a settled structure with those electrons localised in the gap. A DX centre isn't ruled out.", "These further numbers aren't settled. A state at a charge of 0 isn't counted, since some of the charge is in a band. If it is counted, then by HSE06's own states, at +1 and 0, (+1/0) lies 0.93 eV inside the conduction band. The energy of so spread an electron depends on the cell. At its one k-point, the perfect crystal's lowest empty level lies 1.25 eV above the conduction-band bottom, and the electron gains up to 0.15 eV by exchange with itself.", "The remaining notes are on the crystal's structure and ground state.", "The crystal lies 8 meV per atom above another structure of this formula, one from the Materials Project in space group Pna2_1.", "In r²SCAN, a gap as narrow as this crystal's is often half the real one, or less."]}, "run_times": {"this_property": ["Our DFT code, r²SCAN single point (8 atoms, 75 k-points): 5 s on 4 vCPUs (AMD EPYC).", "Our DFT code, HSE06 single point (8 atoms, 147 k-points): 7.5 min on 16 vCPUs (AMD EPYC).", "Our DFT code, r²SCAN single point with band energies (8 atoms, 6×6×6 k-mesh, bands at 4 k-points): 9 s on 4 vCPUs (AMD EPYC).", "Our DFT code, r²SCAN DFPT permittivity and Born charges with their ground state (8 atoms, 75 k-points): 3.1 min on 4 vCPUs (AMD EPYC).", "Our DFT code, r²SCAN DFPT Γ-point phonons with their ground state (8 atoms, 75 k-points): 10 min on 4 vCPUs (AMD EPYC).", "pydefect, finite-size charge corrections, 7 runs: 2 s each on 4 vCPUs, summing to 14 s.", "Its runs, timed or not, include those on the perfect crystal, and the semilocal search for the defect's structures."]}}